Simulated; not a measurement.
{"formula": "LaPdSnGe", "space_group": "Cmcm", "property": "Bader charges", "method": {"name": "r²SCAN, with Bader's analysis of the density", "program": "our DFT code", "known_error": "In our tests on over 100 crystals, our DFT code's and VASP's mean charges of an element differed by 0.01 e in the median, and by about 0.3 e at most, in perchlorates, where our DFT code's match a calculation with all the electrons."}, "notes": ["A Bader charge is not an oxidation state: in a salt it's usually smaller, and in an alloy it also counts how the atoms share the space.", "Our own script averages the atoms' charges, and gives any maximum of the density on a bond between two like atoms of a non-metal or metalloid to those atoms.", "Electrons between the atoms, as in an electride, count as an atom's unless the density has a maximum there.", "The values leave out spin–orbit coupling."], "structure": {"cell": {"a": 4.501, "b": 18.257, "c": 4.574}, "sites": [["La", "4c", 0, 0.12, 0.25], ["Pd", "4c", 0, 0.3118, 0.25], ["Sn", "4c", 0, 0.4554, 0.25], ["Ge", "4c", 0, 0.7485, 0.25]], "relaxed_in": "r²SCAN", "starting_structure": "a calculated one from the Open Quantum Materials Database"}, "values": {"mean_charges_e": {"La": 1.54, "Pd": -0.84, "Sn": -0.59, "Ge": -0.11}, "mean_basin_volumes_Å3": {"La": 23.7, "Pd": 20.6, "Sn": 31.6, "Ge": 18.1}}, "ground_state": {"method": "r²SCAN", "program": "our DFT code", "energy_above_hull_meV_per_atom": 17, "magnetic_order": "none"}, "run_times": {"this_property": ["Our DFT code, r²SCAN single point with Bader charges (8 atoms, 560 k-points): 37 s on 4 vCPUs (AMD EPYC)."]}}